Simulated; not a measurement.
{"material": "Hf0.5Zr0.5O2 with Se on 6.25% of the anion sites, stress-free", "wanted": "its permittivity, stiffness and piezoelectric constants", "series": ["Hf0.5Zr0.5O2 with n Se on anion sites, in a cell of 32 formula units, stress-free: the number n changes", "Fluorite oxides with 4 Se on anion sites, in a cell of 32 formula units, stress-free: the host changes"], "method": "Plane-wave PAW DFT in our DFT code, at 0 K, in a neutral periodic cell of 32 formula units, Hf16Zr16O60Se4, with a smooth cutoff centred at 570 eV (510 in HSE06). Structures were searched with the learned potential PET-MAD, and relaxed on the forces of r²SCAN+rVV10. The cations are in one fixed quasi-random arrangement. Vacancies and guest anions are on the lowest sites that a search of each stress-free phase found. The search for the tetragonal phase leans against forms in which Hf and Zr lose their eighth bond, so such a form can lie lower. The cell's edges are relaxed and its angles held, but for the monoclinic one. Values in r²SCAN, PBEsol, LDA and HSE06 are each relaxed again in that functional, on its own lattice. Gaps are between the last filled and the first empty level on four k-points that include Γ, after a search for lower electronic states. Optical permittivities and Born charges are by perturbation theory, on k-points that our DFT code refines. The ions' harmonic response, the stiffness and the Berry phases are by finite differences on the k-point (¼, ¼, ¼), and in HSE06 on those four points.", "definitions": "Permittivities are relative and at fixed strain, stiffnesses are at fixed field, and piezoelectric constants are the proper ones. All are those of one domain, with no part from moving walls, hopping defects or a change of phase. Axes 1, 2 and 3 are x, y and z, which lie along or near each cell's a, b and c. In the polar phase a is the long axis, and c points along the polarisation as counted from the fluorite structure. The tetragonal phase has a cell like the fluorite's, and its fourfold axis is that of its largest shift, which is usually a. d33f is along c, with the plane across it clamped. A mean is a third of the trace. The effective polar frequency is that at which one vibration with all the Born charges' strength would give the ions' part of the permittivity. The shifts are means along axis 3, for a field or a strain along it, and linearity is tested only there. Coordinations are Hoppe's effective ones.", "known_errors": ["Mean errors of r²SCAN+rVV10 against measurements at room temperature, with marks that were set beforehand: monoclinic and polar fluorites' static permittivity, 17% on 4 values (mark 25%); bulk yttria-stabilised zirconia's static permittivity, 21% on 4 values (mark 20%) and 44% on 1 change with doping, which misses; doped tetragonal and cubic films' static permittivity, 41% on 6 values (mark 25%), which misses; yttria-stabilised zirconia's optical permittivity, 9% on 1 value (mark 10%).", "For HfO2 and its alloys alone, the sizes were off by these amounts: static permittivity −31 to +145% (8 values).", "For ZrO2 and its alloys alone, the sizes were off by these amounts: static permittivity −11 to +27% (6 values); optical permittivity +9% (1 value).", "Laboratories differ by up to about half on these permittivities. Stiffnesses, piezoelectric constants, strained films and uncompensated vacancies weren't checked against measurements.", "Against denser k-meshes, in one or two doped cells, the semilocal permittivities, stiffnesses and e33 moved by 0.2% at most, and the shears' e by under 2%, but the one k-point splits tetragonal HfO2's two equal principal values by up to 6%.", "In 16 polar cells VASP, along our DFT code's patterns of shifts, differed on average by 2.9% in the ions' part of ε33, 3.7% in e33 and 0.6% in C33.", "In 3 doped hafnias, the standard deviation between two or three quasi-random arrangements was 0 to 2% in the monoclinic phase's mean static permittivity, 1 to 5% in the polar one's, 18 to 39% in the tetragonal one's and 7 to 43% in e33.", "In 5 doped zirconias, the standard deviation between two or three quasi-random arrangements was 0 to 1% in the monoclinic phase's mean static permittivity, 1 to 10% in the polar one's, 2 to 7% in the tetragonal one's and 3 to 32% in e33."], "doubts": ["Some of these results are doubtful; see the notes after them."], "phases": {"polar orthorhombic (Pca2₁)": {"mean_static_permittivity": {"r²SCAN+rVV10": 27.7, "r²SCAN": 28.2, "PBEsol": 28.7, "LDA": 26.6, "HSE06": 26.7}, "static_permittivity_11_22_33": {"r²SCAN+rVV10": [23.3, 26.0, 33.7], "r²SCAN": [24.2, 27.2, 33.3], "PBEsol": [24.8, 28.1, 33.2], "LDA": [23.1, 26.2, 30.5], "HSE06": [23.2, 26.4, 30.5]}, "mean_optical_permittivity": {"r²SCAN+rVV10": 5.53, "r²SCAN": 5.49, "PBEsol": 6.08, "LDA": 6.11, "HSE06": 5.11}, "e33_C_per_m2": {"r²SCAN+rVV10": -1.2, "r²SCAN": -1.0, "PBEsol": -0.9, "LDA": -1.29, "HSE06": -1.06}, "e31_C_per_m2": {"r²SCAN+rVV10": -1.28, "r²SCAN": -1.57, "PBEsol": -1.17, "LDA": -0.87, "HSE06": -1.58}, "e32_C_per_m2": {"r²SCAN+rVV10": -2.54, "r²SCAN": -2.5, "PBEsol": -2.54, "LDA": -2.32, "HSE06": -2.31}, "e15_C_per_m2": {"r²SCAN+rVV10": -0.29, "r²SCAN": -0.38, "PBEsol": -0.27, "LDA": -0.21, "HSE06": -0.42}, "e24_C_per_m2": {"r²SCAN+rVV10": 0.55, "r²SCAN": 0.54, "PBEsol": 0.6, "LDA": 0.59, "HSE06": 0.46}, "d33_pm_per_V": {"r²SCAN+rVV10": 0.7, "r²SCAN": 1.4, "PBEsol": 1.7, "LDA": -1.0, "HSE06": 0.2}, "d31_pm_per_V": {"r²SCAN+rVV10": 1.2, "r²SCAN": -1.1, "PBEsol": 2.0, "LDA": 3.6, "HSE06": -1.7}, "d32_pm_per_V": {"r²SCAN+rVV10": -10.2, "r²SCAN": -9.0, "PBEsol": -11.4, "LDA": -9.7, "HSE06": -6.9}, "d15_pm_per_V": {"r²SCAN+rVV10": -3.8, "r²SCAN": -5.4, "PBEsol": -3.9, "LDA": -2.8, "HSE06": -6.3}, "d24_pm_per_V": {"r²SCAN+rVV10": 14.2, "r²SCAN": 13.1, "PBEsol": 14.4, "LDA": 12.5, "HSE06": 9.7}, "d33f_pm_per_V": {"r²SCAN+rVV10": -3.36, "r²SCAN": -2.65, "PBEsol": -2.55, "LDA": -3.86, "HSE06": -2.94}, "C11_C22_C33_GPa": {"r²SCAN+rVV10": [335, 305, 312], "r²SCAN": [315, 300, 313], "PBEsol": [311, 287, 301], "LDA": [336, 309, 316], "HSE06": [305, 309, 325]}, "C23_C13_C12_GPa": {"r²SCAN+rVV10": [129, 103, 163], "r²SCAN": [124, 95, 148], "PBEsol": [128, 107, 162], "LDA": [136, 121, 186], "HSE06": [120, 91, 145]}, "C44_C55_C66_GPa": {"r²SCAN+rVV10": [41, 82, 106], "r²SCAN": [43, 76, 98], "PBEsol": [45, 77, 98], "LDA": [50, 86, 108], "HSE06": [50, 74, 96]}, "Hill_bulk_and_shear_moduli_GPa": {"r²SCAN+rVV10": [193, 77], "r²SCAN": [184, 76], "PBEsol": [188, 74], "LDA": [204, 80], "HSE06": [183, 79]}, "gap_eV": {"r²SCAN+rVV10": 2.17, "r²SCAN": 2.2, "PBEsol": 1.76, "LDA": 1.69, "HSE06": 2.91}, "lattice_constants_A": {"r²SCAN+rVV10": [5.308, 5.163, 5.106], "r²SCAN": [5.323, 5.177, 5.125], "PBEsol": [5.292, 5.161, 5.098], "LDA": [5.246, 5.123, 5.05], "HSE06": [5.31, 5.177, 5.118]}, "what_explains_them_in_r²SCAN+rVV10": {"volume_per_cation_site_A3": 34.98, "density_g_per_cm3": 8.293, "by_element": {"Hf": {"coordination": 6.3, "bond_A": 2.14, "bader_charge_e": 2.68, "mean_born_charge_e": 5.24, "shift_against_O_pm_per_MV_per_cm": 1.25, "shift_against_O_pm_per_percent_of_strain": -0.58}, "Zr": {"coordination": 6.3, "bond_A": 2.16, "bader_charge_e": 2.64, "mean_born_charge_e": 5.35, "shift_against_O_pm_per_MV_per_cm": 1.15, "shift_against_O_pm_per_percent_of_strain": -0.97}, "O": {"coordination": 3.3, "bond_A": 2.145, "bader_charge_e": -1.35, "mean_born_charge_e": -2.7}, "Se": {"coordination": 4.1, "bond_A": 2.662, "bader_charge_e": -1.04, "mean_born_charge_e": -1.84, "shift_against_O_pm_per_MV_per_cm": -0.45, "shift_against_O_pm_per_percent_of_strain": 0.7}}, "largest_shear_stress_that_the_held_shape_leaves_GPa": 2.6, "anions'_mean_polar_shift_A": 0.302, "vacancies'_and_guest_anions'_sites": [{"what": "Se", "bonded_sites": ["Hf", "Hf", "Zr"]}, {"what": "Se", "bonded_sites": ["Hf", "Zr", "Zr"]}, {"what": "Se", "bonded_sites": ["Hf", "Hf", "Zr"]}, {"what": "Se", "bonded_sites": ["Hf", "Hf", "Zr"]}], "effective_polar_frequency_per_cm": 272, "ions'_part_of_the_permittivity_33": {"linear": 28.3, "between fields of ±1 MV/cm": 28.7}, "with_the_ions_clamped": {"e33_C_per_m2": 0.46, "C33_GPa": 386}, "ions'_part_of_e33_C_per_m2": {"linear": -1.66, "between strains of ±0.5%": -1.63}}, "second_code": {"method": "VASP 6.6.1, in r²SCAN+rVV10 at 600 eV on a shifted 2×2×2 k-mesh, from its own forces, stresses and Berry phases at our DFT code's structure, with the ions free only along our DFT code's patterns of shifts", "ions'_part_of_the_permittivity_33": {"our DFT code": 28.33, "VASP": 28.17}, "e33_C_per_m2": {"our DFT code": -1.2, "VASP": -1.2}, "C33_GPa": {"our DFT code": 312, "VASP": 313}}}, "tetragonal (P4₂/nmc)": {"mean_static_permittivity": {"r²SCAN+rVV10": 42.4, "r²SCAN": 46.3, "PBEsol": 43.0, "LDA": 44.4}, "static_permittivity's_principal_values": {"r²SCAN+rVV10": [21.1, 45.8, 60.4], "r²SCAN": [21.3, 44.3, 73.2], "PBEsol": [22.4, 46.2, 60.5], "LDA": [21.8, 49.4, 62.1]}, "mean_optical_permittivity": {"r²SCAN+rVV10": 5.4, "r²SCAN": 5.33, "PBEsol": 5.96, "LDA": 6.02}, "Hill_bulk_and_shear_moduli_GPa": {"r²SCAN+rVV10": [168, 40]}, "gap_eV": {"r²SCAN+rVV10": 2.11, "r²SCAN": 2.22, "PBEsol": 1.68, "LDA": 1.52}, "lattice_constants_A": {"r²SCAN+rVV10": [5.367, 5.187, 5.148], "r²SCAN": [5.411, 5.199, 5.167], "PBEsol": [5.346, 5.182, 5.139], "LDA": [5.28, 5.14, 5.1]}, "share_of_Hf_and_Zr_with_eight_bonds_of_those_that_vacancies_allow": {"r²SCAN+rVV10": 0.34, "r²SCAN": 0.19, "PBEsol": 0.38, "LDA": 0.41}, "no_value": {"HSE06": "It distorted past our own limits for counting it as that phase. It ended 0.54 Å rms from the pure tetragonal phase, with 12 atoms over 0.7 Å from its sites, and 24% of the way to the monoclinic phase."}, "what_explains_them_in_r²SCAN+rVV10": {"volume_per_cation_site_A3": 35.83, "density_g_per_cm3": 8.097, "by_element": {"Hf": {"coordination": 5.8, "bond_A": 2.111, "bader_charge_e": 2.68, "mean_born_charge_e": 5.27, "shift_against_O_pm_per_MV_per_cm": 3.37}, "Zr": {"coordination": 6.1, "bond_A": 2.162, "bader_charge_e": 2.64, "mean_born_charge_e": 5.36, "shift_against_O_pm_per_MV_per_cm": 4.06}, "O": {"coordination": 3.2, "bond_A": 2.134, "bader_charge_e": -1.35, "mean_born_charge_e": -2.72}, "Se": {"coordination": 3.9, "bond_A": 2.657, "bader_charge_e": -1.03, "mean_born_charge_e": -1.74, "shift_against_O_pm_per_MV_per_cm": 0.77}}, "largest_shear_stress_that_the_held_shape_leaves_GPa": 1.3, "anions'_mean_tetragonal_shift_along_a_b_c_A": [0.37, 0.01, 0.01], "vacancies'_and_guest_anions'_sites": [{"what": "Se", "bonded_sites": ["Hf", "Zr", "Zr", "Zr"]}, {"what": "Se", "bonded_sites": ["Hf", "Hf", "Zr", "Zr"]}, {"what": "Se", "bonded_sites": ["Hf", "Hf", "Zr", "Zr"]}, {"what": "Se", "bonded_sites": ["Hf", "Zr", "Zr", "Zr"]}], "effective_polar_frequency_per_cm": 209, "ions'_part_of_the_permittivity_33": {"linear": 42.5, "between fields of ±1 MV/cm": 79.9}}}, "monoclinic (P2₁/c)": {"mean_static_permittivity": {"r²SCAN+rVV10": 21.8, "r²SCAN": 22.6, "PBEsol": 23.0, "LDA": 21.7, "HSE06": 21.7}, "static_permittivity's_principal_values": {"r²SCAN+rVV10": [17.8, 23.3, 24.1], "r²SCAN": [18.3, 24.4, 24.9], "PBEsol": [18.5, 25.0, 25.6], "LDA": [17.5, 23.4, 24.1], "HSE06": [17.9, 23.4, 23.8]}, "mean_optical_permittivity": {"r²SCAN+rVV10": 5.42, "r²SCAN": 5.39, "PBEsol": 5.96, "LDA": 6.0, "HSE06": 5.0}, "Hill_bulk_and_shear_moduli_GPa": {"r²SCAN+rVV10": [181, 83]}, "gap_eV": {"r²SCAN+rVV10": 2.04, "r²SCAN": 2.07, "PBEsol": 1.57, "LDA": 1.48, "HSE06": 2.77}, "lattice_constants_A": {"r²SCAN+rVV10": [5.244, 5.206, 5.295], "r²SCAN": [5.273, 5.233, 5.295], "PBEsol": [5.247, 5.205, 5.281], "LDA": [5.196, 5.156, 5.246], "HSE06": [5.272, 5.241, 5.276]}, "what_explains_them_in_r²SCAN+rVV10": {"angles_deg": [90.0, 90.0, 98.8], "volume_per_cation_site_A3": 35.71, "density_g_per_cm3": 8.125, "by_element": {"Hf": {"coordination": 6.7, "bond_A": 2.143, "bader_charge_e": 2.71, "mean_born_charge_e": 5.34, "shift_against_O_pm_per_MV_per_cm": 0.62}, "Zr": {"coordination": 6.2, "bond_A": 2.159, "bader_charge_e": 2.61, "mean_born_charge_e": 5.2, "shift_against_O_pm_per_MV_per_cm": 0.63}, "O": {"coordination": 3.4, "bond_A": 2.147, "bader_charge_e": -1.35, "mean_born_charge_e": -2.68}, "Se": {"coordination": 4.3, "bond_A": 2.705, "bader_charge_e": -1.04, "mean_born_charge_e": -1.89, "shift_against_O_pm_per_MV_per_cm": -0.28}}, "largest_shear_stress_that_the_held_shape_leaves_GPa": 0.3, "vacancies'_and_guest_anions'_sites": [{"what": "Se", "bonded_sites": ["Zr", "Zr", "Zr"]}, {"what": "Se", "bonded_sites": ["Zr", "Zr", "Zr"]}, {"what": "Se", "bonded_sites": ["Zr", "Zr", "Zr"]}, {"what": "Se", "bonded_sites": ["Hf", "Zr", "Zr"]}], "effective_polar_frequency_per_cm": 315, "ions'_part_of_the_permittivity_33": {"linear": 17.7, "between fields of ±1 MV/cm": 17.6}}}}, "changes": {"from": "Hf0.5Zr0.5O2, stress-free", "the polar phase's mean static permittivity": {"r²SCAN+rVV10": 4.8, "r²SCAN": 4.6, "PBEsol": 4.5, "LDA": 3.9, "HSE06": 4.0, "methods_agree_on_the_sign": "yes"}, "the polar phase's e33, in C/m²": {"r²SCAN+rVV10": 0.32, "r²SCAN": 0.37, "PBEsol": 0.54, "LDA": 0.32, "HSE06": 0.29, "methods_agree_on_the_sign": "yes"}, "the polar phase's d33 with its plane clamped, in pm/V": {"r²SCAN+rVV10": 0.52, "r²SCAN": 0.83, "PBEsol": 1.27, "LDA": 0.3, "HSE06": 0.38, "methods_agree_on_the_sign": "yes"}, "the tetragonal phase's mean static permittivity": {"r²SCAN+rVV10": -17.8, "r²SCAN": -31.0, "PBEsol": -20.4, "LDA": -1.8, "methods_agree_on_the_sign": "yes"}, "the monoclinic phase's mean static permittivity": {"r²SCAN+rVV10": 3.3, "r²SCAN": 3.8, "PBEsol": 3.6, "LDA": 3.2, "HSE06": 3.6, "methods_agree_on_the_sign": "yes"}}, "r²SCAN+rVV10_structure_of_the_polar_phase": {"cell_A": [[10.616, 0.0, 0.0], [0.0, 10.326, 0.0], [0.0, 0.0, 10.213]], "fractional_positions": {"Hf": "0.9919 0.9877 0.0202; 0.9777 0.9949 0.5041; 0.0162 0.7594 0.2588; 0.9821 0.4970 0.4857; 0.0142 0.3121 0.7376; 0.7350 0.7548 0.4978; 0.7329 0.2551 0.4881; 0.5193 0.7496 0.7486; 0.5193 0.7534 0.2563; 0.4894 0.4937 0.0005; 0.4876 0.4933 0.4863; 0.5219 0.2934 0.7377; 0.2683 0.9873 0.2765; 0.2354 0.7528 0.0187; 0.2296 0.7558 0.5006; 0.2333 0.3015 0.9939", "Zr": "0.0039 0.7582 0.7475; 0.9799 0.4960 0.0072; 0.0155 0.2522 0.2472; 0.7412 0.9860 0.7458; 0.7686 0.9897 0.2549; 0.7435 0.7551 0.0024; 0.7657 0.4972 0.7449; 0.7616 0.4849 0.2454; 0.7382 0.2507 0.9930; 0.5045 0.9673 0.0163; 0.4839 0.9915 0.4977; 0.5167 0.2509 0.2431; 0.2572 0.9310 0.7682; 0.2723 0.5066 0.7362; 0.2655 0.4905 0.2533; 0.2276 0.2505 0.4859", "O": "0.8649 0.8562 0.8788; 0.8716 0.8511 0.6251; 0.8696 0.8525 0.3785; 0.8871 0.8501 0.1306; 0.9365 0.5897 0.8169; 0.8189 0.5917 0.5660; 0.9320 0.5873 0.3099; 0.8141 0.5848 0.0669; 0.8711 0.3654 0.8713; 0.8798 0.3632 0.6124; 0.8644 0.3564 0.3684; 0.8799 0.3544 0.1216; 0.8005 0.0801 0.5449; 0.9385 0.0773 0.3043; 0.8166 0.0799 0.0623; 0.6240 0.8750 0.8840; 0.6299 0.8770 0.6198; 0.6194 0.8918 0.3768; 0.6421 0.8807 0.1340; 0.6881 0.6591 0.8160; 0.5678 0.6521 0.5679; 0.6835 0.6542 0.3216; 0.5676 0.6575 0.0712; 0.6221 0.4033 0.8711; 0.6394 0.3961 0.6159; 0.6166 0.3914 0.3666; 0.6306 0.3868 0.1169; 0.6977 0.1763 0.8067; 0.5591 0.1741 0.5340; 0.6912 0.1644 0.3036; 0.5712 0.1502 0.0586; 0.3794 0.8230 0.8900; 0.3718 0.8361 0.6307; 0.3751 0.8415 0.3827; 0.3829 0.8434 0.1376; 0.4427 0.5847 0.8104; 0.3168 0.5888 0.5520; 0.4356 0.5841 0.3099; 0.3149 0.5807 0.0617; 0.3763 0.3704 0.8732; 0.3933 0.3735 0.6157; 0.3675 0.3511 0.3680; 0.3823 0.3552 0.1200; 0.3060 0.0658 0.4866; 0.4483 0.0723 0.2858; 0.1105 0.8676 0.8950; 0.1264 0.8883 0.6280; 0.1158 0.8930 0.3856; 0.1328 0.8868 0.1445; 0.1926 0.6733 0.7959; 0.0596 0.6642 0.5556; 0.1851 0.6612 0.3157; 0.0666 0.6596 0.0726; 0.1225 0.4189 0.8731; 0.1276 0.4165 0.6138; 0.1183 0.3956 0.3687; 0.1273 0.4036 0.1253; 0.0513 0.1761 0.5148; 0.1884 0.1665 0.2921; 0.0545 0.1728 0.0608", "Se": "0.9635 0.0792 0.7808; 0.4748 0.0559 0.7677; 0.2866 0.0678 0.0221; 0.2256 0.1832 0.7468"}}, "notes_on_the_results": {"doubts": ["In every method the tetragonal cell has distorted with the cell's own period, and only 19 to 41% of the Hf and Zr that could have eight bonds keep them. That can halve its permittivity.", "The tetragonal phase's ions don't respond linearly to fields of ±1 MV/cm in r²SCAN+rVV10, so its linear values may hold only for much smaller ones."]}, "run_times": ["one phase's search with PET-MAD, and its r²SCAN+rVV10 relaxations in our DFT code, 6 runs (96 atoms): 1,685 to 7,146 s each on 8 vCPUs (AMD EPYC, Intel Xeon).", "r²SCAN+rVV10 relaxations and responses to fields and strains, for 3 phases, in our DFT code (96 atoms): 12,471 s on 16 vCPUs (Intel Xeon).", "the phases relaxed again in r²SCAN, in our DFT code, with steps from PET-MAD (96 atoms): 915 s on 8 vCPUs (Intel Xeon).", "r²SCAN relaxations and responses to fields and strains, for 3 phases, in our DFT code (96 atoms): 4,330 s on 16 vCPUs (Intel Xeon).", "the phases relaxed again in PBEsol, in our DFT code, with steps from PET-MAD (96 atoms): 299 s on 8 vCPUs (Intel Xeon).", "PBEsol relaxations and responses to fields and strains, for 3 phases, in our DFT code (96 atoms): 2,690 s on 16 vCPUs (Intel Xeon).", "the phases relaxed again in LDA, in our DFT code, with steps from PET-MAD (96 atoms): 279 s on 8 vCPUs (Intel Xeon).", "LDA relaxations and responses to fields and strains, for 3 phases, in our DFT code (96 atoms): 1,728 s on 16 vCPUs (AMD EPYC).", "HSE06 relaxations and responses to fields and strains, for 3 phases, in our DFT code (96 atoms): 571 s on one H100."]}